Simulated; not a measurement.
{"fragment": "CH", "formula": "CH", "face": "CoSi₂(110)", "about": "Part of a network of reactions for the thermal atomic layer deposition of CoSi2 on itself. The slab was cut from the crystal at rev-vdW-DF2's lattice (a = 5.349 Å), and is 7.6 Å thick, with its lowest 60% of atoms held and Co and Si outermost. In rev-vdW-DF2 its surface energy is 16% above that of the lowest face that was tried, (111), at chemical potentials midway between those of the film's equilibria with its two neighbouring solids. In rev-vdW-DF2's tests of this slab with Cl, CO and an adatom, a finer k-mesh than the energies' moved an energy of adsorption by up to 0.03 eV (1.8%), a wider cell (where the site was the same) by 0.02 eV (1.3%), and more held layers by 0.03 eV (1.8%), where the percentages are of those energies' mean size.", "method": "Plane-wave PAW DFT. rev-vdW-DF2 made the structures and vibrations, from starts that learned potentials proposed, and r²SCAN+rVV10, optB88-vdW and RPBE are single points on those structures. optB88-vdW is close kin to rev-vdW-DF2, so their agreement shows little, and RPBE has no dispersion, so it binds large fragments too weakly. A star marks what is adsorbed. Each fragment is alone in its cell on a clean face, where a film that grows is crowded and rough. Energies are electronic, with no zero-point energy unless they say so. The slab is Co30Si60, with its lowest 54 atoms held, in a cell of 1.21 nm² by 22.5 Å, with a dipole correction. Its k-mesh is 2×2 shifted for structures and 3×3 shifted for energies, which are extrapolated from a Gaussian smearing of 0.2 eV. Each energy had a search for lower electronic states. rev-vdW-DF2's also tested for a magnet, and the other methods have spin only where it found one. Free molecules and solids were relaxed in rev-vdW-DF2 too, in cells and meshes of their own, and each method has one cutoff for them and the slab. Atoms count as bonded within 1.22 times the sum of their covalent radii plus 0.1 Å, and hollows of different stacking aren't told apart. Wavenumbers are with the slab held still, so by the reduced mass the stretch of a bond to one of its atoms is too low, by up to about half where that atom is much the lighter.", "search": "The learned potential PET-MAD relaxed 32 starts, which were made by docking it at random sites. It then tried 16 changes to the lowest. Another learned potential relaxed 48 more starts. DFT relaxed 2 of the proposed structures.", "known_errors": ["Against 9 binding energies of H, O and small molecules on Ru, Rh and Ir, derived from measurements, the mean absolute error was 0.33 eV (29% of the mean size) in rev-vdW-DF2, 0.49 (43%) in r²SCAN+rVV10, 0.33 (29%) in optB88-vdW and 0.29 (25%) in RPBE. In rev-vdW-DF2, all of them were too strong. RPBE's error is mostly that of NH₃ and two alkanes, which it binds too weakly or not at all. In rev-vdW-DF2, 7 differences between them of over 0.2 eV (0.61 on average) were 25% off, and 100% had the right sign. So rev-vdW-DF2 missed our pass mark (0.2 eV and 25%, with differences under 50% off and 85% right in sign). Trends between faces are barely tested. No measured case had a halogen, a precursor or a large ligand, or was on Mo or a compound.", "A random 75 early fragments were searched again, about three times as hard and from another seed. In rev-vdW-DF2 that found a state over 0.1 eV lower (3% of a mean formation energy) in 6 of them, by at most 0.8 eV. The larger ones among them had had about 50 to 65 starts on PET-MAD, where later ones have 112."], "formation_energy_eV": {"reaction": "CH4(g) → CH* + 1.5 H2(g)", "rev-vdW-DF2": 1.05, "r²SCAN+rVV10": 0.97, "optB88-vdW": 1.07, "RPBE": 1.36, "range": "0.39 eV, 35% of their mean size (0.10 eV without RPBE)", "signs": "agree"}, "in_rev-vdW-DF2": {"bonded": "C to 2 Co and 2 Si", "bonds_to_the_slab_Å": {"C1–Si(s)": [1.87, 1.87], "C1–Co(s)": [2.07, 2.07]}, "own_bonds_Å": {"C1–H2": 1.1}, "bader_charge_e": -1.61, "bader_charges_e": {"C1": -1.7, "H2": 0.08}, "work_function_eV": {"clean": 5.09, "with_it": 4.89}, "d_band_centre_of_the_bonded_atoms_when_clean_eV": -1.17, "largest_move_of_a_slab_atom_Å": 0.29, "wavenumbers_cm-1": "366 547 603 759 896 3021", "poses_and_their_eV_above_it_on_the_structures_mesh": [["C to 2 Co and 2 Si", 0.0], ["C to 2 Si", 0.61]], "structure_Å": "C1 0.00 0.00 0.98; H2 0.00 0.00 2.08; Co(s) -0.61 1.72 0.01; Co(s) 0.61 -1.72 0.01; Si(s) 1.52 0.54 0.05; Si(s) -1.52 -0.54 0.05"}, "run_times": ["a search for a fragment's poses with the learned potential PET-MAD (92 atoms): 138 s on 16 vCPUs (Intel Xeon).", "relaxations with a learned potential, and not DFT (92 atoms): 6 s on one shared H100.", "rev-vdW-DF2 relaxation of a slab, 3 runs (90 to 92 atoms): 25 to 148 s each on 16 vCPUs (AMD EPYC, Intel Xeon).", "rev-vdW-DF2 single point on a slab, with a search for lower electronic states, 3 runs (90 to 92 atoms): 28 to 290 s each on 16 vCPUs (AMD EPYC).", "r²SCAN+rVV10 single point on a slab, with a search for lower electronic states, 2 runs (90 to 92 atoms): 188 to 234 s each on 16 vCPUs (AMD EPYC, Intel Xeon).", "optB88-vdW single point on a slab, with a search for lower electronic states, 2 runs (90 to 92 atoms): 45 to 46 s each on 16 vCPUs (AMD EPYC, Intel Xeon).", "RPBE single point on a slab, with a search for lower electronic states, 2 runs (90 to 92 atoms): 50 to 72 s each on 16 vCPUs (Intel Xeon).", "rev-vdW-DF2 force constants of an adsorbate by finite differences in the DFT code (92 atoms): 161 s on 16 vCPUs (AMD EPYC)."]}